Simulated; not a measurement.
{"formula": "FrMnInF6", "space_group": "Imma", "property": "refractive index and optical absorption", "method": {"name": "r²SCAN+U by independent particles, moved to HSE06's gap, without excitons, local fields, phonons or spin–orbit coupling", "program": "dft", "known_error": "We have no test on magnets, and in our tests on 54 other crystals with direct gaps over 1.2 eV, it missed the refractive index measured below the gap by 3% on average."}, "notes": ["In a magnet one shift for all transitions is crude, and those within an ion's own shell, which colour many such crystals, are missing.", "The onsets share the error of HSE06's gap. We have no test on such magnets, and in our tests on 44 magnetic insulators of 3d metals HSE06 missed the measured gap by 0.7 eV on average.", "The remaining notes are on the crystal's structure and ground state.", "Nearly all the compounds of Fr from which the hull is built are copies of like elements' compounds, so a missing competing phase is likelier than usual.", "In our tests on five chlorides and bromides, the gap in r²SCAN with a U was up to 1.5 eV too narrow. We have tested no fluoride, whose gap may be several eV too narrow.", "r²SCAN+U can choose the wrong magnetic order, or give one to a crystal that really has none."], "structure": {"cell": {"a": 7.654, "b": 7.866, "c": 11.031}, "sites": [["Fr", "4e", 0, 0.25, 0.6048], ["Mn", "4c", 0.25, 0.25, 0.25], ["In", "4a", 0, 0, 0], ["F", "4e", 0, 0.25, 0.3186], ["F", "4e", 0, 0.25, 0.9303], ["F", "16j", 0.1963, 0.0539, 0.1216]], "relaxed_in": "r²SCAN+U (U = 1.7 eV on Mn)", "starting_structure": "a guess, made by putting other elements into another crystal's structure, with its cell estimated from like compounds, by learned potentials and a fit to DFT's volumes"}, "values": {"refractive_index_at_long_wavelengths": 1.5, "electronic_permittivity": 2.24, "refractive_index_at_589_nm": 1.51, "birefringence_at_long_wavelengths": 0.007, "birefringence_at_589_nm": 0.007, "abbe_number": 53, "onset_of_direct_absorption_at_1_per_μm_eV": 4.13, "onset_above_band_gap_eV": 0.72, "onset_of_direct_absorption_at_10_per_μm_eV": 7.72, "direct_absorption_at_589_nm_per_μm": 0, "efficiency_of_an_ideal_solar_cell_0.5_μm_thick_by_direct_absorption_percent": 0.2}, "ground_state": {"method": "r²SCAN+U", "program": "dft", "energy_above_hull_meV_per_atom": 0, "magnetic_order": "antiferromagnetic"}, "notes_on_the_results": {"notes": ["Every transition is moved up by 1.03 eV, which makes the least direct gap 3.46 eV, as in HSE06. The band gap in HSE06 is 3.41 eV, and without phonons nothing is absorbed between the two.", "The transition across r²SCAN+U's least direct gap, at Γ, is forbidden or nearly so: its Kane energy 2|p|²/m is under 0.01 eV. No transition at that point up to 3.0 eV higher has a mean Kane energy of 1 eV.", "Direct absorption that is under 1 per μm, but can still matter in a thick piece, begins at the least direct gap of 3.46 eV.", "Some polarisation reaches 1 per μm at 4.02 eV, and at 4.30 eV all of them do, a spread of 0.28 eV. By axis, it is first reached at 4.30 eV along a, 4.14 eV along b and 4.02 eV along c.", "Up to 10 eV, the mean ε₂, smoothed by 0.1 eV, has peaks of 0.21 at 4.9 eV and 0.85 at 8.7 eV."]}, "run_times": {"this_property": ["HSE06 single point with band energies (18 atoms, 3×3×3 k-mesh, bands at 6 k-points, spin-polarised): 31 s on 32 vCPUs (Intel Xeon).", "r²SCAN+U single point with independent-particle optics, 2 runs (18 atoms, 5×5×5 k-mesh, spin-polarised): 70 s (1 k-point for the optics, 39 empty bands) and 13 min (76 empty bands, k·p interpolation between the k-points) on 16 vCPUs (Intel Xeon).", "Together these used 4.2 vCPU-hours."]}}